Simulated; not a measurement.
{"formula": "MgRh2Zn", "space_group": "P4/mmm", "property": "optical response and colour of a metal", "method": {"name": "r²SCAN", "program": "dft", "known_error": "In our tests on 21 metals, its reflectance near 633 nm missed the measured one by 4 percentage points in the median, but by 19 to 28 in copper, TiN and AuAl₂, and in an earlier test by 38 in VN."}, "notes": ["The spectrum is that of independent particles, without local fields or spin–orbit coupling. The free electrons' damping isn't calculated, but taken as 0.1 eV. The transitions between bands are smeared by 0.1 eV, and their lifetimes, which would smooth peaks and dips, are left out.", "A reflectance is a flat surface's at normal incidence, and the colour is that of its mirror reflection in daylight. They and ε are means over polarisations. The film is free-standing and has that mean ε, and the sunlight is AM1.5G. The sphere is far smaller than the wavelength, and a value for a range is a mean over photon energy. The dip is the lowest clear local minimum from 390 to 750 nm, and its place is only rough.", "The lowest plasmon is taken as the first energy at which ε₁ rises through zero with an ε₂ under 2, or under 5 if that zero is sharp. The strongest peak of energy loss can lie far higher. Over 8 eV ε₁ often grazes zero, so the plasmon can be many eV wide, and another zero could have counted. Its energy hasn't been tested against measurement."], "caution": "The crystal's structure or ground state is in some doubt; see the notes after the results.", "structure": {"cell": {"a": 4.269, "c": 3.052}, "sites": [["Mg", "1a", 0, 0, 0], ["Rh", "2e", 0, 0.5, 0.5], ["Zn", "1c", 0.5, 0.5, 0]], "relaxed_in": "r²SCAN", "starting_structure": "a calculated one from the Open Quantum Materials Database"}, "values": {"unscreened_plasma_energy_of_free_electrons_eV": 6.49, "least_unscreened_plasma_energy_over_polarisations_eV": 6.28, "polarisation_of_plasmon_and_onset": "none, as they are those of the mean ε", "lowest_plasmon_eV": 16.34, "interband_onset_eV": null, "reflectance_percent": {"450 nm": 50, "550 nm": 47, "633 nm": 50, "650 nm": 53}, "permittivity_at_633_nm": {"ε1": -3.4, "ε2": 9.5}, "dip_in_reflectance": {"wavelength_nm": 560, "reflectance_percent": 47}, "interband_ε2": {"0.5 eV": 67, "0.75 eV": 29, "1 eV": 15, "1.25 eV": 10, "1.5 eV": 9.4, "2 eV": 9.3, "3 eV": 11, "5 eV": 4.5}, "plasmonic_quality_−ε1/ε2_at_633_nm": 0.35, "colour_CIELAB": {"L*": 75, "a*": 2, "b*": -2, "C*": 3}, "sunlight_absorbed_by_an_opaque_piece_percent": 33, "daylight_through_a_10_nm_film_percent": 36, "width_of_hyperbolic_range_eV": 0.0, "absorption_of_a_small_sphere_in_water_um2_per_um3": {"400 to 700 nm": 23, "700 to 1350 nm": 5.6}, "mean_interband_ε2_from_800_to_2500_nm": 22}, "ground_state": {"method": "r²SCAN", "program": "dft", "energy_above_hull_meV_per_atom": 0, "magnetic_order": "none"}, "notes_on_the_results": {"notes": ["The free electrons' plasma energy is 6.49 eV (6.3 across c and 6.9 along c). The mean ε₁ first rises through zero at 4.94 eV, but with an ε₂ of 4.7 that is too damped to count as a plasmon. With such a loss a zero counts only if its width is under a fifth of its energy, and this one's width is 2.19 eV. The lowest zero that is sharp, or has little loss, is the plasmon at 16.34 eV.", "Up to 8 eV, the mean ε₂ of the transitions between bands has local peaks of 12 at 2.6 eV and 6.2 at 5.3 eV. It is already over 1 at 0.3 eV, the lowest energy that is looked at, so no onset is given. A clear window, in which it stays under 1 just above the plasmon, is looked for only where the plasmon lies under 5 eV.", "At 633 nm, depending on the polarisation, it reflects 48% across c and 54% along c, a contrast of 6 points.", "The absorption of a small sphere of it in water has no strong, clear peak between 0.5 and 5 eV, but rises to 68 μm² per μm³ by 5 eV. The sphere's plasmon needs ε₁ near −3.5 and a small ε₂.", "From 4.74 eV to 5.32 eV, ε₁ is negative for one polarisation and positive for another, and that is the widest of several such stretches. But to count as hyperbolic it has to be larger in size than ε₂ in both, and no such range is 0.05 eV wide. Within that stretch it comes nearest at 4.85 eV, where ε is −0.78 + 5.3i across c and 0.63 + 3.9i along c.", "The remaining notes are on the crystal's structure and ground state.", "Learned potentials relaxed some other structures of this formula and put them higher, and DFT didn't calculate them, so one may still be lower."]}, "run_times": {"this_property": ["r²SCAN single point with independent-particle optics (4 atoms, 980 k-points, 490-point k-mesh for the optics, 57 bands, k·p interpolation between the k-points): 39 s on 4 vCPUs (AMD EPYC)."]}}